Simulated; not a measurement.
{"formula": "Mg2Ge2As3P", "space_group": "C2", "property": "spin–orbit splittings at the band edges", "method": {"name": "r²SCAN with spin–orbit coupling", "program": "dft", "known_error": "In our tests on 11 semiconductors with no atom heavier than tellurium, r²SCAN's split-off energies were typically 5% under the measured ones (in Carrier and Wei, arXiv:cond-mat/0403409), while its gaps are usually too narrow, and its spin splittings have had only one test against measurement (Sakano et al., arXiv:1205.3005)."}, "notes": ["The bands, and so the gap, were made self-consistent with spin–orbit coupling, with no atom moved.", "The remaining notes are on the crystal's structure and ground state.", "The gap in r²SCAN is typically 20 to 30% too narrow, by our tests."], "values": {"r²SCAN_gap_without_the_coupling_eV": 1.46, "r²SCAN_gap_with_the_coupling_eV": 1.42, "valence_top_at": "Γ", "conduction_bottom_at": "Γ", "valence_split_off_energy_eV": 0.24, "valence_spin_splitting_meV": 3, "valence_spin_splitting_coefficient_α_eV_Å": 0.17, "conduction_spin_splitting_meV": 1, "conduction_spin_splitting_coefficient_α_eV_Å": 0.13}, "structure": {"cell": {"a": 12.412, "b": 5.932, "c": 5.891, "beta": 117.86}, "sites": [["Mg", "4c", 0.1209, 0, 0.8637], ["Ge", "4c", 0.1235, 0.488, 0.3786], ["As", "2a", 0, 0.7149, 0], ["As", "4c", 0.2501, 0.7412, 0.727], ["P", "2b", 0, 0.2742, 0.5]], "relaxed_in": "r²SCAN", "starting_structure": "a calculated one from the Open Quantum Materials Database"}, "ground_state": {"method": "r²SCAN", "program": "dft", "energy_above_hull_meV_per_atom": 12, "magnetic_order": "none"}, "notes_on_the_results": {"notes": ["Without the coupling, the valence edge at Γ has three levels within 230 meV. With it, the second pair of levels there lies 179 meV lower than the first, and the third 379 meV lower. That fits one threefold level which the crystal field has split, with a split-off energy of 242 meV, though the levels' orbitals weren't examined.", "Without the coupling, the conduction edge isn't a threefold level that lies clear of the other bands, so it gets no split-off energy.", "Spins at the valence edge: the band's two branches lie 2.8 meV apart. The edge lies 0.009 Å⁻¹ from Γ, where time reversal makes them meet, and under 1 meV higher than the band there. Near Γ they part by 2αk, with a linear coefficient α of 0.17 eV Å across [1 0 −1] and next to nothing along it. The spins mix Rashba's pattern with Dresselhaus's. Their component along any one axis makes up at most 52% of their squared length, with each direction of k weighted by its splitting squared.", "Spins at the conduction edge: the band's two branches lie within 1 meV of each other. Near Γ they part by 2αk, with a linear coefficient α of 0.13 eV Å roughly along [3 0 2], 0.09 roughly along [0 0 1], and next to nothing at right angles to both. The spins circle round the point at right angles to k, in Rashba's pattern. Their component along any one axis makes up at most 65% of their squared length, with each direction of k weighted by its splitting squared."]}, "run_times": {"this_property": ["r²SCAN+SOC single point with band energies (8 atoms, 60 k-points, with a search for the band edges): 2.6 min on 16 vCPUs (AMD EPYC)."]}}